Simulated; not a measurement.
{"formula": "Sr2Al3Si4", "space_group": "Cmce", "property": "optical response and colour of a metal", "method": {"name": "r²SCAN", "program": "dft", "known_error": "In our tests on 21 metals, its reflectance near 633 nm missed the measured one by 4 percentage points in the median, but by 19 to 28 in copper, TiN and AuAl₂, and in an earlier test by 38 in VN."}, "notes": ["The spectrum is that of independent particles, without local fields or spin–orbit coupling. The free electrons' damping isn't calculated, but taken as 0.1 eV. The transitions between bands are smeared by 0.1 eV, and their lifetimes, which would smooth peaks and dips, are left out.", "A reflectance is a flat surface's at normal incidence, and the colour is that of its mirror reflection in daylight. They and ε are means over polarisations. The film is free-standing and has that mean ε, and the sunlight is AM1.5G. The sphere is far smaller than the wavelength, and a value for a range is a mean over photon energy. The dip is the lowest clear local minimum from 390 to 750 nm, and its place is only rough.", "The lowest plasmon is taken as the first energy at which ε₁ rises through zero with an ε₂ under 2, or under 5 if that zero is sharp. The strongest peak of energy loss can lie far higher. Over 8 eV ε₁ often grazes zero, so the plasmon can be many eV wide, and another zero could have counted. Its energy hasn't been tested against measurement."], "structure": {"cell": {"a": 5.957, "b": 15.501, "c": 7.879}, "sites": [["Sr", "8f", 0, 0.1108, 0.4113], ["Al", "4a", 0, 0, 0], ["Al", "8e", 0.25, 0.2828, 0.25], ["Si", "8e", 0.25, 0.4441, 0.25], ["Si", "8f", 0, 0.1893, 0.0447]], "relaxed_in": "r²SCAN", "starting_structure": "a calculated one from the Alexandria database"}, "values": {"unscreened_plasma_energy_of_free_electrons_eV": 3.51, "least_unscreened_plasma_energy_over_polarisations_eV": 2.04, "polarisation_of_plasmon_and_onset": "along a", "lowest_plasmon_eV": 14.33, "interband_onset_eV": null, "reflectance_percent": {"450 nm": 59, "550 nm": 61, "633 nm": 61, "650 nm": 61}, "permittivity_at_633_nm": {"ε1": 1.1, "ε2": 32}, "dip_in_reflectance": {"wavelength_nm": 490, "reflectance_percent": 58}, "interband_ε2": {"0.5 eV": 60, "0.75 eV": 37, "1 eV": 26, "1.25 eV": 27, "1.5 eV": 29, "2 eV": 31, "3 eV": 20, "5 eV": 6.5}, "colour_CIELAB": {"L*": 82, "a*": 0, "b*": 1, "C*": 1}, "sunlight_absorbed_by_an_opaque_piece_percent": 39, "daylight_through_a_10_nm_film_percent": 16, "width_of_hyperbolic_range_eV": 0.28, "absorption_of_a_small_sphere_in_water_um2_per_um3": {"400 to 700 nm": 11, "700 to 1350 nm": 3.6}, "mean_interband_ε2_from_800_to_2500_nm": 33}, "ground_state": {"method": "r²SCAN", "program": "dft", "energy_above_hull_meV_per_atom": 156, "magnetic_order": "none"}, "notes_on_the_results": {"notes": ["The free electrons' plasma energy is 3.51 eV (4.6 along a, 2.0 along b and 3.5 along c). The plasmon is given for light polarised along a, where the crystal conducts best. With the transitions between bands, the lowest plasmon lies at 14.33 eV, where that polarisation's ε₁ rises through zero and ε₂, with the free electrons' part, is 0.15.", "Up to 8 eV, the mean ε₂ of the transitions between bands has a local peak of 32 at 1.8 eV. For light polarised along a, the ε₂ of the transitions between bands is already over 1 at 0.3 eV, the lowest energy that is looked at, so no onset is given. A clear window, in which it stays under 1 just above the plasmon, is looked for only where the plasmon lies under 5 eV.", "At 633 nm, by axis, ε is −3.5 + 23i along a, 11 + 35i along b and −3.9 + 37i along c. Depending on the polarisation, it reflects 59% along a, 59% along b and 65% along c, a contrast of 6 points.", "The absorption of a small sphere of it in water has no strong, clear peak between 0.5 and 5 eV, but rises to 65 μm² per μm³ by 5 eV. The sphere's plasmon needs ε₁ near −3.5 and a small ε₂.", "From 0.86 eV to 1.14 eV the crystal is hyperbolic: ε₁ is negative for one polarisation and positive for another, and in both larger in size than ε₂. The loss matters least at 1.00 eV, where ε is −41 + 33i along a, 23 + 18i along b and 19 + 31i along c. Its lower end is set by the positive ε₁, and just beyond it ε is 18 + 18i along b. Its upper end is set by the negative ε₁, and just beyond it ε is −23 + 24i along a."]}, "run_times": {"this_property": ["r²SCAN single point with independent-particle optics (18 atoms, 160 k-points, 80-point k-mesh for the optics, 170 bands, k·p interpolation between the k-points): 65 s on 16 vCPUs (Intel Xeon)."]}}